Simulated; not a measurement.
{"formula": "WMo", "space_group": "Fd-3m", "property": "dilute substitutional solute", "of": {"solute": "Mn"}, "method": {"name": "r²SCAN supercell, relaxed in a fixed cell and corrected for its strain", "program": "dft", "known_error": "In pure non-magnetic metals, plain r²SCAN missed 22 measured heats of solution by 0.13 eV on average and up to 0.5, 32 changes of volume by 0.6 Å³ and up to 3.8, with transition metals' the worst, and 18 bindings with a vacancy by 0.07 eV and up to 0.2, and all three heats at saturation were 0.3 to 0.7 eV too high; no compound was checked."}, "notes": ["One atom of Mn took the place of one of Mo or W in a supercell of 64 atoms that repeats every 10.9 Å, and the atoms were relaxed in the fixed cell. Each of two unlike sites was calculated.", "No site between the atoms was calculated. Each relaxation kept its starting symmetry, so a lower form with less would have been missed. Zero-point motion and the entropy of vibrations are left out.", "The values leave out spin–orbit coupling."], "structure": {"origin_choice": 2, "cell": {"a": 6.32}, "sites": [["W", "8a", 0.125, 0.125, 0.125], ["Mo", "8b", 0.375, 0.375, 0.375]], "relaxed_in": "r²SCAN", "starting_structure": "an ordered model of a disordered alloy, made by putting other elements into a structure from the Materials Project or the Crystallography Open Database and relaxing it with the learned potential PET-OMat"}, "values": {"replaces": "Mo", "heat_of_solution_from_its_element_eV": 0.41, "chemical_potential_of_the_replaced_atom_for_that_heat_from_its_element_eV": 0.0, "heat_of_solution_at_saturation_eV": 0.41, "change_of_volume_Å3_per_solute_atom": -1.9, "solute_moment_μB": 3.3}, "ground_state": {"method": "r²SCAN", "program": "dft", "energy_above_hull_meV_per_atom": 7, "magnetic_order": "none"}, "notes_on_the_results": {"notes": ["Its heat of solution on Mo is 0.41 eV, counted from antiferromagnetic δ-Mn (space group Im-3m, lower in r²SCAN than its usual form). That is for the growth of the host that favours the solute most, with a chemical potential, counted from the element at 0 K, of 0.00 eV for Mo, in equilibrium with solid W₇Mo from Alexandria. It would be 0.47 eV on W, in the growth that favours each. None of the compounds of Mn that were calculated would form first in that growth, so the heat at saturation is the same. The higher that is, the less dissolves.", "Relaxing moves the nearest atoms: 10 W by 0.01 Å inwards on average; 4 Mo by under 0.01 Å on average. By the cell's stress and the host's bulk modulus, each atom of Mn would shrink the crystal by 1.9 Å³, or 12% of a mean atom's volume. The Mn has a moment of 3.34 μB. A real solute's may fluctuate or be screened, which this calculation can't show, and its size and heat depend on it. The cell has a net moment of 3.05 μB, along the solute's.", "The remaining notes are on the crystal's structure and ground state.", "The crystal lies 7 meV per atom above another structure of this formula, one from OQMD in space group Pm-3m."]}, "run_times": {"this_property": ["Choice of a supercell: 4 s on 16 vCPUs (AMD EPYC).", "r²SCAN single point, 3 runs (4 atoms, 3,456 k-points): 6 to 9 s each on 4 vCPUs (AMD EPYC), summing to 24 s.", "r²SCAN single point, 4 runs (64 atoms, spin-polarised): from 61 s (3×3×3 k-mesh) to 4.3 min (6×6×6 k-mesh) on 16 vCPUs (AMD EPYC), summing to 10 min.", "r²SCAN relaxation in a fixed cell, 6 runs (64 atoms, 3×3×3 k-mesh): from 30 s (2 steps) to 1.9 min (spin-polarised, 5 steps) on 16 vCPUs (AMD EPYC), summing to 6.6 min.", "Together these used 4.5 vCPU-hours.", "Its runs, timed or not, include those on the perfect crystal, but not any shared ones behind its elements' energies and its competing phases."]}}